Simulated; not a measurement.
{"series": "Capture at the (+2/+1) level of defects on a site of Zn in wurtzite ZnO", "what_changes": "the atom that is put in", "about": "These values are gathered from the members' own records, and the series may have further members that aren't given here. A pair of members is compared in the methods that have both. The methods disagree on it if two put it in opposite orders, each by more than any stated margin, and it's otherwise too close to tell if one is within that margin. Signs are counted likewise. A percentage is null where the mean size is within the margin. Agreement between methods doesn't show that they're right.", "quantities": [{"quantity": "the level above the valence band, in eV", "methods_and_checks": ["DFT, in supercells of 120 to 224 sites, with the screened hybrid HSE06, r²SCAN with 1/ε∞ of exact exchange (DD-r²SCAN), the middle-range hybrid HISS and plain r²SCAN. Each has its own band edges and its own curves, along the line between the two charges' minima. A small v is a vacancy. HSE06's levels passed their lab check, missing 55 measured ones, mostly in Si, Ge and GaN, by 0.13 eV on average (10% of the gap), while HISS's and r²SCAN's failed it. HSE06's differences within a host missed by 0.14 eV, nearly their own mean size, its only three in oxides were about 0.4 eV too shallow, and no gate oxide or silicon nitride was checked."], "members": [{"member": "V_Zn", "HISS": 1.49, "r²SCAN": 0.81}, {"member": "Cr_Zn", "HSE06": 1.48, "DD-r²SCAN": 1.65, "HISS": 1.56, "r²SCAN": 0.92}, {"member": "Mn_Zn", "note": "It's outside the gap in r²SCAN.", "HSE06": 0.18, "DD-r²SCAN": 0.41, "HISS": 0.25, "r²SCAN": -0.16}, {"member": "As_Zn", "note": "+2 is never the stable charge. Its own record has further notes.", "HSE06": 1.24, "HISS": 1.63, "r²SCAN": 0.31}, {"member": "Rh_Zn", "DD-r²SCAN": 1.03, "HISS": 0.93}, {"member": "Pd_Zn", "note": "Its own record has further notes. It's outside the gap in r²SCAN.", "DD-r²SCAN": 0.3, "HISS": 0.3, "r²SCAN": -0.52}, {"member": "Sn_Zn", "note": "It's outside the gap in r²SCAN.", "HSE06": 2.32, "DD-r²SCAN": 2.85, "HISS": 3.1, "r²SCAN": 1.27}, {"member": "Sb_Zn", "note": "+2 is never the stable charge.", "HSE06": 1.38, "DD-r²SCAN": 1.85, "HISS": 1.94, "r²SCAN": 0.46}, {"member": "Ir_Zn", "HSE06": 1.51, "DD-r²SCAN": 1.8, "HISS": 1.82, "r²SCAN": 0.72}, {"member": "Pt_Zn", "note": "Its own record has further notes. It's outside the gap in r²SCAN.", "HSE06": 0.73, "DD-r²SCAN": 1.08, "HISS": 1.06, "r²SCAN": 0.0}, {"member": "Au_Zn", "note": "It's outside the gap in r²SCAN.", "HSE06": 0.09, "DD-r²SCAN": 0.49, "HISS": 0.43, "r²SCAN": -0.41}, {"member": "Pb_Zn", "HSE06": 1.09, "DD-r²SCAN": 1.46, "HISS": 1.65}, {"member": "Bi_Zn", "note": "It's outside the gap in r²SCAN.", "HSE06": 0.4, "DD-r²SCAN": 0.81, "HISS": 0.83, "r²SCAN": -0.39}]}, {"quantity": "the mean of the two charges' relaxation energies, in eV", "methods_and_checks": ["DFT, in supercells of 120 to 224 sites, with the screened hybrid HSE06, r²SCAN with 1/ε∞ of exact exchange (DD-r²SCAN), the middle-range hybrid HISS and plain r²SCAN. Each has its own band edges and its own curves, along the line between the two charges' minima. A small v is a vacancy. These missed their lab check: 20 in HSE06, mostly in GaN, were too large by 0.17 eV on average (53% of their mean), as an offset and not a factor, though changes within a host were good to 28%."], "members": [{"member": "V_Zn", "note": "r²SCAN's rests on an extended curve.", "HSE06": 1.13, "HISS": 1.28, "r²SCAN": 0.91}, {"member": "Cr_Zn", "note": "HSE06's and r²SCAN's rest on an extended curve.", "HSE06": 1.27, "DD-r²SCAN": 1.34, "HISS": 1.44, "r²SCAN": 0.95}, {"member": "Mn_Zn", "note": "HSE06's, DD-r²SCAN's, HISS's and r²SCAN's rest on an extended curve.", "HSE06": 1.09, "DD-r²SCAN": 1.14, "HISS": 1.27, "r²SCAN": 0.85}, {"member": "As_Zn", "note": "+2 is never the stable charge. Its own record has further notes. r²SCAN's rests on an extended curve.", "HSE06": 1.33, "DD-r²SCAN": 1.45, "HISS": 1.61, "r²SCAN": 1.09}, {"member": "Rh_Zn", "note": "r²SCAN's rests on an extended curve.", "HSE06": 0.99, "DD-r²SCAN": 1.03, "HISS": 1.14}, {"member": "Pd_Zn", "note": "Its own record has further notes. HSE06's, DD-r²SCAN's, HISS's and r²SCAN's rest on an extended curve.", "HISS": 1.67}, {"member": "Sn_Zn", "note": "HSE06's, DD-r²SCAN's, HISS's and r²SCAN's rest on an extended curve.", "HSE06": 0.43, "DD-r²SCAN": 0.5, "HISS": 0.61, "r²SCAN": 0.3}, {"member": "Sb_Zn", "note": "+2 is never the stable charge.", "HSE06": 0.83, "DD-r²SCAN": 0.87, "HISS": 1.0, "r²SCAN": 0.67}, {"member": "Ir_Zn", "note": "r²SCAN's rests on an extended curve.", "HSE06": 1.06, "DD-r²SCAN": 1.11, "r²SCAN": 0.9}, {"member": "Pt_Zn", "note": "Its own record has further notes. r²SCAN's rests on an extended curve.", "HSE06": 0.93, "DD-r²SCAN": 0.96, "HISS": 1.02, "r²SCAN": 0.67}, {"member": "Au_Zn", "note": "r²SCAN's rests on an extended curve.", "DD-r²SCAN": 0.68, "HISS": 0.78, "r²SCAN": 0.28}, {"member": "Pb_Zn", "HSE06": 0.86, "DD-r²SCAN": 0.93, "HISS": 1.03, "r²SCAN": 0.67}, {"member": "Bi_Zn", "note": "r²SCAN's rests on an extended curve.", "HSE06": 0.69, "DD-r²SCAN": 0.73, "HISS": 0.82, "r²SCAN": 0.51}]}, {"quantity": "the classical barrier to capturing an electron, in eV, where the level is in the gap and the curves give one under 2.5", "methods_and_checks": ["DFT, in supercells of 120 to 224 sites, with the screened hybrid HSE06, r²SCAN with 1/ε∞ of exact exchange (DD-r²SCAN), the middle-range hybrid HISS and plain r²SCAN. Each has its own band edges and its own curves, along the line between the two charges' minima. A small v is a vacancy. These missed their lab check: half of 16 in HSE06 were 0.12 to 2.3 eV where the measured activation energy is under 0.09, so a high one doesn't show that the real capture is slow."], "members": [{"member": "V_Zn", "note": "DD-r²SCAN's and r²SCAN's rest on an extended curve.", "HSE06": 0.0, "DD-r²SCAN": 0.06, "HISS": 0.08, "r²SCAN": 0.06}, {"member": "Cr_Zn", "note": "HSE06's, DD-r²SCAN's, HISS's and r²SCAN's rest on an extended curve.", "HSE06": 0.01, "DD-r²SCAN": 0.02, "HISS": 0.03}, {"member": "Mn_Zn", "note": "HSE06's, DD-r²SCAN's and HISS's rest on an extended curve."}, {"member": "As_Zn", "note": "+2 is never the stable charge. Its own record has further notes. r²SCAN's rests on an extended curve.", "HSE06": 0.0, "DD-r²SCAN": 0.09, "HISS": 0.02, "r²SCAN": 0.01}, {"member": "Rh_Zn", "note": "DD-r²SCAN's and r²SCAN's rest on an extended curve.", "r²SCAN": 0.03}, {"member": "Pd_Zn", "note": "Its own record has further notes."}, {"member": "Sn_Zn", "note": "HSE06's, DD-r²SCAN's and HISS's rest on an extended curve.", "HSE06": 0.01, "DD-r²SCAN": 0.01, "HISS": 0.01}, {"member": "Sb_Zn", "note": "+2 is never the stable charge.", "r²SCAN": 0.02}, {"member": "Ir_Zn", "note": "DD-r²SCAN's and r²SCAN's rest on an extended curve.", "HSE06": 0.0, "DD-r²SCAN": 0.05, "HISS": 0.04, "r²SCAN": 0.04}, {"member": "Pt_Zn", "note": "Its own record has further notes. HSE06's is 0.1 to 0.2, by where the extension begins."}, {"member": "Au_Zn"}, {"member": "Pb_Zn", "note": "HSE06's, DD-r²SCAN's, HISS's and r²SCAN's rest on an extended curve.", "r²SCAN": 0.08}, {"member": "Bi_Zn", "note": "DD-r²SCAN's and HISS's rest on an extended curve."}]}, {"quantity": "the classical barrier to capturing a hole, in eV, where the level is in the gap and the curves give one under 2.5", "methods_and_checks": ["DFT, in supercells of 120 to 224 sites, with the screened hybrid HSE06, r²SCAN with 1/ε∞ of exact exchange (DD-r²SCAN), the middle-range hybrid HISS and plain r²SCAN. Each has its own band edges and its own curves, along the line between the two charges' minima. A small v is a vacancy. These missed their lab check: half of 16 in HSE06 were 0.12 to 2.3 eV where the measured activation energy is under 0.09, so a high one doesn't show that the real capture is slow."], "members": [{"member": "V_Zn", "HSE06": 0.02, "DD-r²SCAN": 0.04, "HISS": 0.01, "r²SCAN": 0.0}, {"member": "Cr_Zn", "HSE06": 0.01, "DD-r²SCAN": 0.03, "HISS": 0.01, "r²SCAN": 0.0}, {"member": "Mn_Zn"}, {"member": "As_Zn", "note": "+2 is never the stable charge. Its own record has further notes. DD-r²SCAN's and HISS's rest on an extended curve.", "HSE06": 0.01, "DD-r²SCAN": 0.01, "HISS": 0.0}, {"member": "Rh_Zn", "note": "DD-r²SCAN's rests on an extended curve.", "HSE06": 0.01, "DD-r²SCAN": 0.0, "HISS": 0.01}, {"member": "Pd_Zn", "note": "Its own record has further notes."}, {"member": "Sn_Zn", "note": "HSE06's rests on an extended curve."}, {"member": "Sb_Zn", "note": "+2 is never the stable charge.", "HSE06": 0.07, "r²SCAN": 0.03}, {"member": "Ir_Zn", "note": "DD-r²SCAN's and HISS's rest on an extended curve.", "HSE06": 0.07, "HISS": 0.09, "r²SCAN": 0.01}, {"member": "Pt_Zn", "note": "Its own record has further notes.", "HSE06": 0.0, "DD-r²SCAN": 0.02, "HISS": 0.01}, {"member": "Au_Zn", "DD-r²SCAN": 0.01, "HISS": 0.03}, {"member": "Pb_Zn", "HSE06": 0.01, "DD-r²SCAN": 0.07, "HISS": 0.09}, {"member": "Bi_Zn", "HSE06": 0.03, "DD-r²SCAN": 0.0, "HISS": 0.0}]}]}